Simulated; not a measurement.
{"formula": "La5Cu4AuAl15", "space_group": "I4mm", "property": "surface energy and work function", "of": {"face": "(0 0 1)", "terminations": ["La, with Al at 0.97 Å, 2 Al at 2.64 Å, Cu at 3.85 Å, La at 5.30 Å, Al at 6.28 Å, 2 Al at 7.93 Å and Au at 9.31 Å beneath it as cut", "Cu, with 2 Al at 1.21 Å, Al at 2.87 Å, La at 3.86 Å, Cu at 5.30 Å, 2 Al at 6.52 Å, Al at 8.18 Å, La at 9.16 Å, Cu at 10.61 Å, 2 Al at 11.83 Å, Al at 13.47 Å, La at 14.49 Å and Au at 15.99 Å beneath it as cut"]}, "method": {"name": "r²SCAN on a slab", "program": "dft", "known_error": "In our r²SCAN tests, work functions were 0.2 eV too low on average and up to 0.7 (37 faces of 16 crystals), and five elements' mean surface energies within 21% of measurement; compounds' are untested."}, "notes": ["The surface stress is rough: in our test on one face of a metal, it went from 0.8 to 1.9 N/m with the mesh and the thickness.", "The cut breaks 21.6 La–Al (3.43 Å), 21.6 La–Cu (3.37 Å) and 5.4 Cu–Al (2.43 Å) bonds per nm², for the two new faces together.", "The slab's two sides differ, so its energy and stress are their means, and any pair of numbers is in the order of the terminations.", "The slab is bare and stoichiometric. A learned potential (PET-OMat) chose its cut and starting positions, from which r²SCAN relaxed it, with its middle held. A reconstruction may have been missed, and no other thickness was tried.", "The values leave out spin–orbit coupling."], "structure": {"cell": {"a": 4.307, "c": 53.507}, "sites": [["La", "2a", 0, 0, 0], ["La", "2a", 0, 0, 0.1988], ["La", "2a", 0, 0, 0.3971], ["La", "2a", 0, 0, 0.5996], ["La", "2a", 0, 0, 0.798], ["Cu", "2a", 0, 0, 0.0726], ["Cu", "2a", 0, 0, 0.2709], ["Cu", "2a", 0, 0, 0.6718], ["Cu", "2a", 0, 0, 0.87], ["Au", "2a", 0, 0, 0.472], ["Al", "2a", 0, 0, 0.118], ["Al", "2a", 0, 0, 0.3162], ["Al", "2a", 0, 0, 0.5191], ["Al", "2a", 0, 0, 0.7172], ["Al", "2a", 0, 0, 0.9154], ["Al", "4b", 0, 0.5, 0.0498], ["Al", "4b", 0, 0.5, 0.1491], ["Al", "4b", 0, 0.5, 0.2482], ["Al", "4b", 0, 0.5, 0.3473], ["Al", "4b", 0, 0.5, 0.4463]], "relaxed_in": "r²SCAN", "starting_structure": "a calculated one from the Materials Project", "slab": {"atoms": 25, "thickness_A": 26.8, "surface_cell": {"a": 4.31, "b": 4.31, "gamma": 90.0}}}, "values": {"mean_surface_energy_J_per_m2": 1.45, "work_function_eV": [2.61, 4.51], "mean_tensile_surface_stress_averaged_over_directions_N_per_m": 0.3, "outer_atoms_move_out_from_slab_middle_A": [{"La": -0.18}, {"Cu": -0.09}]}, "ground_state": {"method": "r²SCAN", "program": "dft", "energy_above_hull_meV_per_atom": 2, "magnetic_order": "none"}, "notes_on_the_results": {"notes": ["Another cut of this face gives 1.5 J/m², as the mean of its two sides."]}, "run_times": {"this_property": ["The learned potential PET-OMat, first guess at the structure, which DFT may not use (25 atoms): 9 s on 4 vCPUs (AMD EPYC).", "The learned potential PET-OMat, screening and relaxations of candidate slabs, 4 runs: from 40 s (at most 112 atoms, 1 face) to 2.7 min (at most 112 atoms, 12 faces) on 16 vCPUs (Intel Xeon), summing to 5.2 min.", "r²SCAN relaxation in a fixed cell, 5 runs (cell with vacuum): from 25 s (25 atoms, 81 k-points, 4 steps) to 8.9 min (100 atoms, 12 k-points, 6 steps) on 16 vCPUs (Intel Xeon), summing to 22 min.", "r²SCAN single point, 8 runs: from 29 s (25 atoms, 169 k-points, cell with vacuum) to 8.4 min (75 atoms, 39 k-points, cell with vacuum) on 16 vCPUs (Intel Xeon), summing to 33 min.", "Together these used 16 vCPU-hours.", "These runs were for 5 cuts of its faces together."]}}